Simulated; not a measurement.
{"material": "amorphous Zn₆₉Sn₂₄Al₇ oxide", "nominal_atomic_percent": {"Al": 3.08, "O": 56.04, "Sn": 10.55, "Zn": 30.33}, "how_its_cells_were_made": "The learned potential PET-MAD-S 1.6 cooled 6 melts of about 99 atoms (starting temperature 3100 to 3500 K) at 67 to 230 K/ps, with its pressure corrected to DFT's, to 45% of their starting temperature, and then to 300 K in a few ps. VASP, in r²SCAN+rVV10 without spin, then relaxed each glass's atoms and volume at 0 K. Springs kept the hot anions from pairing. So fast a quench leaves more disorder than a real glass has, and the composition may really crystallise or unmix.", "cell": "Number 5 of 6. One cell's values scatter about the glass's.", "atoms_in_the_cell": {"Al": 4, "O": 56, "Sn": 10, "Zn": 30}, "structure": {"method": "A learned potential's quench, last relaxed in r²SCAN+rVV10 by our DFT code.", "cubic_cell_side_angstrom": 10.577, "positions_angstrom": {"Al": [[8.37, 3.59, 5.77], [7.35, 0.6, 2.02], [4.34, 10.31, 3.57], [6.07, 2.87, 7.98]], "O": [[6.64, 9.6, 8.94], [7.32, 7.21, 3.46], [2.31, 4.86, 5.89], [5.99, 8.19, 5.57], [5.78, 4.35, 9.09], [0.52, 9.54, 5.94], [6.32, 1.23, 7.16], [3.26, 0.65, 2.51], [1.53, 3.4, 8.66], [2.29, 3.9, 1.19], [2.06, 6.76, 2.82], [6.06, 0.05, 3.96], [6.85, 2.15, 9.53], [8.01, 6.77, 6.94], [6.48, 8.02, 1.07], [4.05, 1.29, 9.5], [9.36, 9.46, 8.27], [1.0, 9.0, 2.52], [5.72, 6.83, 8.64], [2.51, 7.75, 5.77], [0.98, 1.7, 5.64], [8.99, 4.36, 9.15], [10.52, 4.05, 3.51], [8.31, 6.79, 9.86], [2.96, 6.02, 8.69], [8.42, 9.66, 5.81], [4.38, 3.18, 7.15], [0.82, 0.08, 0.08], [1.97, 0.32, 8.09], [5.83, 0.28, 1.29], [9.43, 8.49, 0.82], [4.31, 8.54, 3.26], [8.48, 1.92, 5.28], [2.76, 3.11, 4.01], [0.25, 7.01, 7.81], [7.57, 2.3, 2.53], [7.75, 4.65, 4.44], [0.87, 5.96, 0.13], [4.1, 9.18, 7.66], [8.6, 0.63, 0.65], [9.98, 4.14, 6.23], [10.02, 7.25, 4.9], [8.38, 10.0, 2.89], [3.32, 10.55, 5.03], [4.8, 5.26, 3.42], [3.61, 8.96, 0.15], [9.66, 6.07, 2.12], [5.58, 2.9, 4.5], [9.44, 1.63, 8.47], [9.9, 3.03, 0.99], [4.98, 5.74, 5.99], [4.21, 6.25, 0.83], [7.0, 5.14, 1.45], [0.03, 0.93, 3.19], [7.23, 3.93, 7.07], [5.04, 3.23, 1.49]], "Sn": [[2.46, 9.65, 6.58], [6.39, 3.9, 2.93], [7.4, 5.58, 8.49], [7.3, 9.04, 4.28], [9.65, 8.15, 6.66], [1.02, 3.58, 5.09], [4.13, 4.07, 5.21], [8.06, 6.92, 1.39], [10.2, 10.22, 1.65], [8.7, 2.44, 10.17]], "Zn": [[6.84, 6.25, 5.37], [0.55, 7.28, 1.51], [1.9, 0.97, 3.96], [0.38, 4.53, 1.48], [5.38, 1.81, 0.23], [5.36, 4.82, 0.31], [5.58, 9.39, 0.1], [1.87, 6.33, 7.09], [5.3, 7.06, 2.32], [3.94, 7.31, 9.75], [3.25, 2.51, 2.06], [4.52, 5.33, 7.85], [2.16, 4.69, 9.93], [2.66, 10.57, 10.12], [0.17, 0.18, 8.82], [9.41, 5.7, 4.0], [10.37, 3.38, 7.98], [3.12, 5.31, 2.23], [2.86, 2.2, 8.11], [6.58, 1.42, 5.23], [5.95, 8.33, 7.5], [8.31, 8.84, 9.79], [9.95, 0.55, 5.22], [1.16, 7.84, 4.23], [10.15, 6.16, 9.38], [9.48, 2.5, 2.86], [7.98, 0.29, 7.74], [4.25, 7.44, 5.02], [5.05, 0.17, 8.24], [2.84, 8.46, 1.9]]}}, "density": {"method": "The volume that VASP's r²SCAN+rVV10 gave after the learned potential's quench.", "known_error": "It was 4% from the measured density (root mean square) in 45 oxide glasses and dense films.", "g_per_cm3": 5.83}, "thermal_conductivity": {"method": "Calculated by the harmonic theory of Allen and Feldman, in r²SCAN+rVV10 without spin, by our plane-wave PAW DFT code. That relaxed the cell's atoms again at its volume, to 0.003 eV/Å, and found its force constants by perturbation theory, at 500 eV and Γ. They were interpolated to 4×4×4 wavevectors, with the long-ranged forces of the Born charges. A mode's diffusivity sums its couplings to the others by the heat flux, and we gave that sum's delta function a Gaussian's standard deviation of 1 meV, which is four spacings of the lower half of the modes. The modes have Bose–Einstein statistics, and the structure is frozen at every temperature. Anharmonicity, the long free paths of sound waves, any electrons' heat and a film's interfaces are left out.", "known_error": "It usually reads low, and it failed its check on films. For about 55 bulk oxide glasses at room temperature, it gave a median 0.8 of the measured value, and 0.65 to 1.1 for eight in ten. About a quarter of those were measured as diffusivities, which we multiplied by our own heat capacities. For 19 oxide and nitride films the median was 0.8 too, but that range was 0.5 to 1.6, and it predicted the changes between one laboratory's films no better than assuming none. In–Zn and In–Ga–Zn oxides read 0.45 to 0.75, and no oxide of Hf or Zr could be checked. Other temperatures are nearly unchecked, and the cold values can be much lower still, as Si₃N₄'s was at 100 K.", "at_300_k_w_per_m_k": 0.832, "along_x_y_and_z_at_300_k_w_per_m_k": [0.889, 0.808, 0.798], "by_temperature_w_per_m_k": {"100 K": 0.476, "150 K": 0.622, "200 K": 0.719, "250 K": 0.786, "300 K": 0.832, "400 K": 0.887, "500 K": 0.918, "600 K": 0.935}}, "dielectric_response": {"method": "Perturbation theory in r²SCAN+rVV10 by our DFT code, on a shifted 2×2×2 mesh, with the ions' part from the harmonic modes at Γ. One soft mode can dominate that part in a cell.", "known_error": "These weren't themselves checked against measurements. In 356 oxide cells both constants were a median 2% above those of a method in VASP, whose static constant erred by about 25% against measured oxides. That one was 1.6 to 1.8 times too high for five of nine films with much La or Zr, and only 0.4 to 0.6 of the four highest measured constants, those of Nb₂O₅, SrTa₂O₆, LaLuO₃ and a bismuth borate.", "electronic_dielectric_constant": 4.13, "static_dielectric_constant": 13.2, "mean_born_charges_e": {"Al": 2.85, "O": -2.06, "Sn": 3.94, "Zn": 2.16}}, "notes_on_the_results": {"remarks": ["1 of the 6 melts showed Bragg peaks at first, and ended amorphous only when cooled again, faster."]}, "run_times": ["r²SCAN+rVV10 relaxation, perturbation theory with a field and Allen–Feldman sums in our DFT code (100 atoms): 549 s on 16 vCPUs (AMD EPYC)."]}